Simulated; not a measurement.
{"formula": "Cu2BeSnS4", "space_group": "I-42m", "property": "band gap under pressure", "method": {"name": "r²SCAN, from cells of slightly less and more volume with the shape and atoms relaxed, at 0 K", "program": "dft", "known_error": "In our tests of r²SCAN on nine mostly stiff crystals without moments, the gap's dE/d ln V was on average 1.0 eV from the measured one and its dE/dP 7 meV per GPa, though a soft crystal's error per GPa can be many times that."}, "notes": ["The slopes leave out spin–orbit coupling, which can change them.", "The remaining notes are on the crystal's structure and ground state.", "r²SCAN puts Cu's and Ag's filled d levels too high, so such a compound's gap is typically 0.6 to 1.1 eV too narrow, and can close."], "structure": {"cell": {"a": 5.23, "c": 10.712}, "sites": [["Cu", "4d", 0, 0.5, 0.25], ["Be", "2a", 0, 0, 0], ["Sn", "2b", 0, 0, 0.5], ["S", "8i", 0.2243, 0.2243, 0.1255]], "relaxed_in": "r²SCAN", "starting_structure": "a calculated one, made by putting other elements into a structure from the Materials Project or the Crystallography Open Database and relaxing it with the learned potential PET-OMat"}, "values": {"gap_slope_with_pressure_meV_per_GPa": 28.0, "gap_slope_with_log_volume_eV": -2.31, "least_direct_gap_slope_with_log_volume_eV": -2.31, "hydrostatic_bulk_modulus_GPa": 82.5}, "ground_state": {"method": "r²SCAN", "program": "dft", "energy_above_hull_meV_per_atom": 26, "band_gap_eV": 0.34, "band_gap_with_spin_orbit_eV": 0.33, "magnetic_order": "none"}, "notes_on_the_results": {"notes": ["With 1% less and more volume (steps of 0.01 in ln V), and the shape and atoms relaxed, the pressure changes by +0.84 and −0.81 GPa, which is a bulk modulus of 82.5 GPa. Each 1% of volume changes a by 0.33% and c by 0.35%.", "The r²SCAN gap changes by +23 meV when squeezed and by −23 meV when stretched, so dE/d ln V is −2.31 eV and dE/dP is 28.0 meV per GPa.", "The gap stays direct, so the least direct gap has nearly the same slope."]}, "run_times": {"this_property": ["r²SCAN relaxation in a fixed cell, 5 runs (8 atoms, 245 k-points): from 11 s (1 step) to 20 s (3 steps) on 4 vCPUs (AMD EPYC), summing to 77 s.", "r²SCAN single point with band energies, 3 runs (8 atoms, 147 k-points, bands at 40 k-points): 10 s each on 4 vCPUs (AMD EPYC), summing to 30 s.", "Together these used 7.1 vCPU-minutes."]}}